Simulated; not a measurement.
{"formula": "Na5NpO6", "space_group": "C2/m", "property": "Seebeck coefficient against doping and temperature", "of": {"carriers": "electrons"}, "method": {"name": "Boltzmann equation at a constant relaxation time, on HSE06's bands with spin–orbit coupling, as our own script fitted them to its levels and r²SCAN's", "program": "The DFT code and BoltzTraP2 26.3.1", "known_error": "In our only tests with gaps over 1 eV in r²SCAN, on three oxides and TiCoSb, whose gaps reach 2.2 eV, it fell short of all 14 measured coefficients, typically by a third."}, "notes": ["Each mass is that of one parabolic band with as many electrons and the same conductivity or Seebeck coefficient.", "The values without an axis are for grains of all orientations side by side. In so low a symmetry the axes are the conductivity's principal ones, which are found anew at each doping and temperature.", "While one sign of carrier conducts, the coefficient depends on how the relaxation time changes with energy, and not on its length. The second set of values has scattering in proportion to the density of states, which in doped crystals missed measurements by more, nearly always falling short, and sometimes had the wrong sign.", "The highest power factor is sought among the dopings of 10¹⁷ to 10²¹ per cm³ that give the coefficient the carriers' own sign, and leave the Fermi level within 0.5 eV of the gap.", "Doping only moves the Fermi level in the static crystal's bands, which is crude at 10²¹ per cm³. Phonon drag and polarons are left out, and whether the crystal can be so doped or so heated isn't calculated.", "The remaining notes are on the crystal's structure and ground state.", "Where empty 5f levels set the gap, that in r²SCAN can be far narrower than a hybrid functional's, and we haven't tested it against measurement.", "With spin–orbit coupling a gap in r²SCAN is usually too narrow, so it needn't be nearer the real one than the gap without."], "caution": "Some of these results are doubtful; see the notes after them.", "values": {"net_doping_per_cm3": [1e+18, 1e+19, 1e+20, 1e+21], "seebeck_coefficient_microvolt_per_K": {"300 K": [-815, -617, -418, -213], "600 K": [-816, -617, -418, -214], "900 K": [-826, -628, -429, -226]}, "seebeck_coefficient_with_scattering_by_density_of_states_microvolt_per_K": {"300 K": [-814, -616, -417, -212], "600 K": [-818, -620, -421, -217], "900 K": [null, null, null, null]}, "seebeck_coefficient_by_axis_microvolt_per_K": {"best conducting": {"300 K": [-816, -617, -418, -213], "600 K": [-816, -618, -418, -214], "900 K": [-824, -626, -427, -223]}, "second": {"300 K": [null, null, null, null], "600 K": [null, null, null, null], "900 K": [null, null, null, null]}, "third": {"300 K": [null, null, null, null], "600 K": [null, null, null, null], "900 K": [null, null, null, null]}}, "conductivity_over_relaxation_time_1e18_per_ohm_m_s": {"300 K": [null, null, null, null], "600 K": [null, null, null, null], "900 K": [null, null, null, null]}, "conductivity_over_relaxation_time_by_axis_1e18_per_ohm_m_s": {"best conducting": {"300 K": [3.8e-05, 0.00038, 0.0037, 0.035], "600 K": [1.9e-05, 0.00019, 0.0019, 0.017], "900 K": [1.3e-05, 0.00013, 0.0013, 0.012]}, "second": {"300 K": [null, null, null, null], "600 K": [null, null, null, null], "900 K": [null, null, null, null]}, "third": {"300 K": [null, null, null, null], "600 K": [null, null, null, null], "900 K": [null, null, null, null]}}, "fermi_level_above_the_conduction_band_bottom_eV": {"300 K": [-0.24, -0.18, -0.12, -0.06], "600 K": [-0.48, -0.37, -0.25, -0.12], "900 K": [-0.73, -0.55, -0.37, -0.19]}, "conductivity_mass_in_electron_masses": {"300 K": [null, null, null, null], "600 K": [null, null, null, null], "900 K": [null, null, null, null]}, "seebeck_mass_in_electron_masses": {"300 K": [12, 12, 12, 11], "600 K": [6.1, 6.1, 6.0, 5.4], "900 K": [4.4, 4.4, 4.3, 4.0]}, "highest_power_factor_over_relaxation_time_1e10_W_per_m_K2_s": {"300 K": null, "600 K": null, "900 K": null}, "doping_at_that_power_factor_per_cm3": {"300 K": null, "600 K": null, "900 K": null}, "seebeck_coefficient_at_that_power_factor_microvolt_per_K": {"300 K": null, "600 K": null, "900 K": null}, "gap_of_these_bands_eV": 2.94}, "structure": {"cell": {"a": 5.783, "b": 9.939, "c": 5.712, "beta": 110.32}, "sites": [["Na", "2a", 0, 0, 0], ["Na", "4g", 0, 0.3238, 0], ["Na", "4h", 0, 0.1667, 0.5], ["Np", "2d", 0, 0.5, 0.5], ["O", "4i", 0.2887, 0, 0.712], ["O", "8j", 0.2187, 0.3552, 0.7238]], "relaxed_in": "r²SCAN", "starting_structure": "a measured one from the Crystallography Open Database"}, "ground_state": {"method": "r²SCAN", "program": "dft", "energy_above_hull_meV_per_atom": 0, "magnetic_order": "none"}, "notes_on_the_results": {"notes": ["The electrons are so heavy that they may hop rather than move in bands, which the calculation assumes.", "The bands are r²SCAN's, corrected by a fit to HSE06's own levels at 47 k-points. Near the edges the fit misses a point that is left out of it by about 2 meV, on average.", "The bands have a gap of 2.94 eV, against a gap of 1.22 eV in r²SCAN with spin–orbit coupling. HSE06 places f bands only roughly, so these results would be unreliable if the narrow f bands of Np lay near a band edge, which this calculation doesn't tell.", "Within 0.3 eV of their bottom, the conduction bands have minima at the zone-boundary point k = (0.5, 0.5, 0) (one valley). Here k is in the reciprocal axes of the conventional cell. Valleys with a barrier of under 15 meV between them count as one. Where two bands cross, the interpolation can make the crossing look like a valley.", "The electrons are so heavy that their band is probably the f band of Np, so these values are unreliable.", "The sums count the calculated bands' states within 1.2 eV of the band edges, with BoltzTraP2's limit on the Fermi function's argument (fd._FD_XMAX) set to 60. For the second set, our script finds the mean squared velocity at each energy in bins of 0.005 meV, on up to eight randomly shifted k-meshes.", "BoltzTraP2 interpolated the bands from 88 k-points that symmetry leaves distinct, and misses further points near the edges by about 1 meV. As a check, the sums were repeated with those further points in the interpolation, with other random shifts. That changes the given tables of Seebeck coefficients and conductivities by 9% or less, with a coefficient's size taken as at least 86 μV/K and at most 500. Any that it changes by over 10%, or doesn't give, is null, as is an axis's coefficient wherever its conductivity is. So is any mass or power factor that rests on one, or itself changes by over 10%, or whose best doping isn't settled."]}, "run_times": {"this_property": ["r²SCAN+SOC single point with band energies, 4 runs (12 atoms, 4×4×4 k-mesh): from 14 s (bands at 10 k-points) to 47 s (bands at 88 k-points) on 16 vCPUs (AMD EPYC), summing to 1.9 min.", "Gaussian-process model of a hybrid's correction to the bands, 3 runs: 1 to 2 s each on 4 vCPUs (AMD EPYC), summing to 4 s.", "HSE06+SOC single point with band energies, 2 runs (12 atoms, 3×3×3 k-mesh, light settings): 5.1 min (bands at 16 k-points) and 6.2 min (bands at 21 k-points) on 16 vCPUs (AMD EPYC).", "BoltzTraP2, band interpolation and Boltzmann transport, 2 runs (12 atoms, 10 bands): 24 s (124 irreducible k-points) and 32 s (88 irreducible k-points) on 4 vCPUs (Intel Xeon).", "BoltzTraP2, band interpolation and search for valleys (12 atoms, 10 bands, 88 irreducible k-points): 2 s on 4 vCPUs (AMD EPYC).", "Together these used 3.6 vCPU-hours."]}}